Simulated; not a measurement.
{"formula": "C8H16CuIN2", "space_group": "C222_1", "property": "spin–orbit splittings at the band edges", "method": {"name": "r²SCAN with spin–orbit coupling", "program": "dft", "known_error": "In our tests on 11 semiconductors with no atom heavier than tellurium, r²SCAN's split-off energies were typically 5% under the measured ones (in Carrier and Wei, arXiv:cond-mat/0403409), while its gaps are usually too narrow, and its spin splittings have had only one test against measurement (Sakano et al., arXiv:1205.3005)."}, "notes": ["The bands, and so the gap, were made self-consistent with spin–orbit coupling, with no atom moved.", "Coordinates of k are in the reciprocal axes of the conventional cell.", "The remaining notes are on the crystal's structure and ground state.", "r²SCAN binds monovalent Cu in halides too weakly against divalent Cu and the metal, by 0.3 to 0.5 eV for each Cu atom in our tests against measurement. So it makes the real CuCl, CuBr and CuI unstable, and halides with less Cu too stable.", "r²SCAN+rVV10 puts Cu's and Ag's filled d levels too high, so such a compound's gap is typically 0.6 to 1.1 eV too narrow, and can close."], "structure": {"cell": {"a": 8.867, "b": 12.865, "c": 9.562}, "sites": [["N", "8c", 0.165, 0.0451, 0.1334], ["H", "8c", 0.0854, 0.347, 0.414], ["H", "8c", 0.0976, 0.4714, 0.6239], ["H", "8c", 0.0696, 0.1684, 0.9197], ["H", "8c", 0.0886, 0.1968, 0.1714], ["H", "8c", 0.1544, 0.0278, 0.2372], ["H", "8c", 0.2082, 0.3665, 0.2717], ["H", "8c", 0.2122, 0.3152, 0.6668], ["H", "8c", 0.2008, 0.269, 0.9491], ["Cu", "4a", -0.0069, 0, 0], ["C", "8c", 0.1973, 0.3763, 0.3849], ["C", "8c", 0.1985, 0.4919, 0.4208], ["C", "8c", 0.1821, 0.1856, 0.9626], ["C", "8c", 0.1821, 0.1588, 0.1175], ["I", "4a", 0.7213, 0, 0]], "relaxed_in": "r²SCAN+rVV10", "starting_structure": "a measured one from the Crystallography Open Database"}, "values": {"r²SCAN_gap_without_the_coupling_eV": 3.09, "r²SCAN_gap_with_the_coupling_eV": 3.08, "valence_top_at": "zone-boundary point k = (0, 1, 0)", "conduction_bottom_at": "Γ", "valence_spin_splitting_meV": 0, "valence_spin_splitting_coefficient_α_eV_Å": "under 0.05", "conduction_spin_splitting_meV": 0, "conduction_spin_splitting_coefficient_α_eV_Å": "under 0.05"}, "ground_state": {"method": "r²SCAN+rVV10", "program": "dft", "energy_above_hull_meV_per_atom": 111, "magnetic_order": "none"}, "notes_on_the_results": {"notes": ["Without the coupling, neither edge is a threefold level that lies clear of the other bands, so no split-off energy is given.", "Spins at the valence edge: the band's two branches lie within 1 meV of each other. Near the zone-boundary point k = (0, 1, 0) they have no splitting that is linear in k, or one with a coefficient under 0.05 eV Å.", "Spins at the conduction edge: the band's two branches lie within 1 meV of each other. Near Γ they have no splitting that is linear in k, or one with a coefficient under 0.05 eV Å. The fit gives about 0.009, which is too small to be resolved here."]}, "run_times": {"this_property": ["r²SCAN single point, 2 runs (56 atoms): 11 s (3×3×3 k-mesh) and 18 s (72 k-points) on 16 vCPUs (Intel Xeon).", "r²SCAN single point with band energies, 2 runs (56 atoms, 3×3×3 k-mesh): 15 s (bands at 14 k-points) and 22 s (bands at 32 k-points) on 16 vCPUs (Intel Xeon).", "r²SCAN+SOC single point with band energies (56 atoms, 3×3×3 k-mesh, with a search for the band edges over many further k-points): 1.8 min on 16 vCPUs (Intel Xeon).", "Together these used 46 vCPU-minutes."]}}